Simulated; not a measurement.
{"formula": "GeSi", "crystal": "ordered SiGe", "space_group": "F-43m", "property": "how much a point defect lowers the lattice thermal conductivity", "of": {"defect": "Sn on Ge's site", "site": "4a (0, 0, 0)", "charge": 0, "unpaired_electrons": 0, "guest's_distance_from_that_site_in_r²SCAN_Å": 0.0, "masses_amu": {"Sn": 118.7, "Ge": 72.6}, "1e20_per_cm3_as_percent_of_the_atoms": 0.21}, "series": ["Defects on Ge's site in ordered SiGe, at a charge of 0, as scatterers of heat", "Sn on Ge's site in ordered SiGe, at each charge, as a scatterer of heat", "Sn on Ge's site in different crystals, at a charge of 0, as a scatterer of heat"], "method": {"programs": "VASP 6.6.1 for the forces, phono3py 4.13 for three-phonon scattering and the Boltzmann equation, FourPhonon 1.3 for four-phonon scattering, and our own scripts for the sum over the three lowest branches, isotope scattering (by Tamura's formula), relaxations, force constants and T-matrix", "steps": ["The defect's spin and starting structure were taken from a separate search of ours in VASP, among several structures. By that search's energies in r²SCAN, set against HSE06's band edges, this is its stable charge for Fermi levels from 0 to 1.09 eV above the valence-band top, in a gap of 1.09 eV.", "It was relaxed in r²SCAN in supercells of 64 and 216 sites, and from r²SCAN's structure in HSE06 and in PBEsol in 64, each at that method's own lattice constants. Since one k-point can distort a defect in the small supercell, r²SCAN relaxed it there with 4 symmetric ones, and the force that one alone then leaves was taken out of the other two methods' relaxations. Its distances and stretching constants are given for the large supercell in r²SCAN, and for the small one in the other two.", "In each of those, force constants were calculated for the guest and its first neighbours, and for any far-moved or spin-bearing atoms and their neighbours, by moves of ±0.02 Å, with symmetry used for equivalent atoms. In r²SCAN's small supercell that was done for the nearest 17 atoms, out to about the second neighbours, and every method takes the outer ones' part from there. HSE06 and PBEsol take the change from the small supercell to the large one from r²SCAN. Further out, to about 11 Å, the change in the force constants comes from the defect's strain and the pure crystal's third-order constants.", "Each phonon's rate of scattering is the T-matrix's, which holds to all orders for one defect in an endless crystal (after Mingo and others, 2010). It's averaged over the defect's orientations, multiplied by the concentration, and added to the phonon's other rates. A rate that is given for a frequency is a weighted mean over the phonons within about 12% of it, each scaled to it as the fourth power (or within about 20% and as the square, for the pure crystal's). So near a sharp resonance it can be far from the rate at that very frequency. Mass and bonds interfere, so their separate parts don't add up to the whole. A resonance here is a frequency at which one scattering channel's phase shift rises through an odd multiple of π/2, where that channel scatters as strongly as it can. It may be sharp or very broad, and is counted only if the shift goes on by at least 0.1π before it falls back. The shifts are found with the crystal's spectrum smoothed over about 0.2% of its highest frequency, so a resonance that needs a sharper feature of that spectrum, such as a flat band's edge, isn't counted. In 200 tests on coarser grids of frequencies and wavevectors, 96% gave the same result within 3%. In the others the lowest resonance moved by up to 60%, or was found on only one grid.", "The pure crystal was relaxed in each method, at 0 K and with no thermal expansion. HSE06's was relaxed in r²SCAN with the hybrid's change in the forces and stress added, as found in a supercell of 64 atoms.", "Its harmonic force constants come from moving each atom by ±0.02 Å, in r²SCAN in a supercell of 216 atoms. HSE06's and PBEsol's are those, plus the method's own difference from r²SCAN in 64 atoms. Each supercell has one k-point, away from Γ, and a cutoff of 420 eV. The host's Ge has its d shell in the PAW core. The dipoles' long-range part has VASP's Born charges in PBEsol, and the electronic permittivity in r²SCAN from our DFT code.", "Its third- and fourth-order constants were fitted to the forces in small, randomly shaken supercells, in r²SCAN and in PBEsol. HSE06 has no fit of its own. It takes r²SCAN's, with the third order multiplied by 1.01, the ratio of the two methods' cubic forces in one shaken supercell.", "The conductivity is the lattice's alone, with three-phonon, four-phonon and natural isotope scattering, and is a mean over directions unless one is named. Relaxation times were summed over a mesh of 29,791 wavevectors, except in the three lowest branches, which our own script summed over 6,000 distinct ones that crowd towards Γ. There the three- and four-phonon rates are interpolated, with the three-phonon ones near Γ calculated on meshes two and four times as fine. For longer waves than were calculated, both are taken to fall as the square of the frequency. What the full solution of the Boltzmann equation adds to the relaxation times' result was taken from a mesh of 9,261 wavevectors, and the tunnelling between branches was added."], "known_error": "This method missed our pass mark against measurements at 300 K. For 11 impurities that give few free carriers, r²SCAN's added thermal resistivity is typically off by a factor of 1.6, either way, where the mark was 1.5. The worst three are off by 2.5 to 3, and the conductivity itself typically by 22%. Of 21 pairs of their samples that differ clearly, 15 are in the right order. A twelfth impurity gave no result. The change in the force constants is cut off beyond the nearest atoms, in every method alike. Against r²SCAN's own forces for a frozen sound wave, on ten dopants, that put the bonds' part of the scattering off by about 10% in the middle of the acoustic band, and by a typical factor of 1.5 (2.7 at worst) at the lowest frequencies tested, either way. Against published calculations of 12 defects, r²SCAN's added resistivity is within 40% for nine. For three shallow dopants it's about two to four times smaller than theirs, which we haven't explained."}, "results": {"r²SCAN": {"mean_conductivity_at_300_K_W_per_m_K": {"pure": 128, "1e17 per cm³": 128, "1e18 per cm³": 126, "1e19 per cm³": 113, "1e20 per cm³": 72.3, "1e21 per cm³": 32.5}, "defects_per_cm3_that_lower_it_by": {"a tenth": 8.4e+18, "half": 1.5e+20}, "with_1e20_defects_per_cm3": {"fall_at_300_K_percent": 43, "added_thermal_resistivity_at_300_K_m_K_per_kW": 6.0, "conductivity_at_300_K_with_part_of_the_scattering_W_per_m_K": {"the change of mass alone": 83.0, "the change of the bonds alone": 113}, "other_conductivities_W_per_m_K": {"at 200 K": {"pure": 194, "with_defects": 105}, "at 400 K": {"pure": 95.0, "with_defects": 57.1}, "at 600 K": {"pure": 61.1, "with_defects": 40.8}, "with boundaries that limit free paths to 20 nm, at 300 K": {"pure": 10.5, "with_defects": 8.78}, "with boundaries that limit free paths to 100 nm, at 300 K": {"pure": 29.5, "with_defects": 19.8}, "with boundaries that limit free paths to 1000 nm, at 300 K": {"pure": 73.1, "with_defects": 39.8}}, "below_which_half_of_the_heat_is_carried_by_relaxation_times_at_300_K": {"frequency_THz": {"pure": 2.1}, "free_path_nm": {"pure": 780}}, "mean_scattering_rates_of_phonons_at_300_K_per_ns": {"0.5 THz": {"by_the_defects": 0.0048, "by_their_mass_alone": 0.004, "by_their_bonds_alone": 0.00068, "in_the_pure_crystal": 0.74}, "1 THz": {"by_the_defects": 0.095, "by_their_mass_alone": 0.075, "by_their_bonds_alone": 0.011, "in_the_pure_crystal": 1.9}, "1.5 THz": {"by_the_defects": 0.76, "by_their_mass_alone": 0.52, "by_their_bonds_alone": 0.066, "in_the_pure_crystal": 2.6}, "2 THz": {"by_the_defects": 6.7, "by_their_mass_alone": 3.1, "by_their_bonds_alone": 0.37, "in_the_pure_crystal": 4.0}, "3 THz": {"by_the_defects": 57, "by_their_mass_alone": 32, "by_their_bonds_alone": 12, "in_the_pure_crystal": 22}, "4 THz": {"by_the_defects": 30, "by_their_mass_alone": 17, "by_their_bonds_alone": 8.9, "in_the_pure_crystal": 33}}}, "lowest_resonance": "none up to 4.8 THz, below which over 90% of the pure crystal's heat is carried", "the_guest's_neighbours": [{"to": "4 Si", "distance_Å": 2.54, "stretching_constant_eV_per_Å2": 7.8}], "Ge's_neighbours_in_the_pure_crystal": [{"to": "4 Si", "distance_Å": 2.4, "stretching_constant_eV_per_Å2": 7.3}], "principal_stiffnesses_against_moving_that_atom_alone_eV_per_Å2": {"Sn": [12.5, 12.5, 12.5], "Ge in the pure crystal": [12.7, 12.7, 12.7]}}, "HSE06": {"mean_conductivity_at_300_K_W_per_m_K": {"pure": 133, "1e17 per cm³": 133, "1e18 per cm³": 131, "1e19 per cm³": 118, "1e20 per cm³": 75.6, "1e21 per cm³": 34.6}, "defects_per_cm3_that_lower_it_by": {"a tenth": 8.2e+18, "half": 1.5e+20}, "with_1e20_defects_per_cm3": {"fall_at_300_K_percent": 43, "added_thermal_resistivity_at_300_K_m_K_per_kW": 5.7, "conductivity_at_300_K_with_part_of_the_scattering_W_per_m_K": {"the change of mass alone": 86.9, "the change of the bonds alone": 117}, "other_conductivities_W_per_m_K": {"at 200 K": {"pure": 203, "with_defects": 110}, "at 400 K": {"pure": 99.5, "with_defects": 59.5}, "at 600 K": {"pure": 64.4, "with_defects": 42.7}, "with boundaries that limit free paths to 20 nm, at 300 K": {"pure": 10.7, "with_defects": 9.01}, "with boundaries that limit free paths to 100 nm, at 300 K": {"pure": 30.5, "with_defects": 20.4}, "with boundaries that limit free paths to 1000 nm, at 300 K": {"pure": 75.5, "with_defects": 40.8}}, "below_which_half_of_the_heat_is_carried_by_relaxation_times_at_300_K": {"frequency_THz": {"pure": 2.2}, "free_path_nm": {"pure": 810}}, "mean_scattering_rates_of_phonons_at_300_K_per_ns": {"0.5 THz": {"by_the_defects": 0.0047, "by_their_mass_alone": 0.0039, "by_their_bonds_alone": 0.00071, "in_the_pure_crystal": 0.68}, "1 THz": {"by_the_defects": 0.094, "by_their_mass_alone": 0.073, "by_their_bonds_alone": 0.011, "in_the_pure_crystal": 1.9}, "1.5 THz": {"by_the_defects": 0.75, "by_their_mass_alone": 0.5, "by_their_bonds_alone": 0.066, "in_the_pure_crystal": 2.6}, "2 THz": {"by_the_defects": 6.5, "by_their_mass_alone": 3.0, "by_their_bonds_alone": 0.36, "in_the_pure_crystal": 3.8}, "3 THz": {"by_the_defects": 57, "by_their_mass_alone": 32, "by_their_bonds_alone": 12, "in_the_pure_crystal": 22}, "4 THz": {"by_the_defects": 30, "by_their_mass_alone": 17, "by_their_bonds_alone": 8.8, "in_the_pure_crystal": 30}}}, "lowest_resonance": "none up to 4.9 THz, below which over 90% of the pure crystal's heat is carried", "the_guest's_neighbours": [{"to": "4 Si", "distance_Å": 2.53, "stretching_constant_eV_per_Å2": 8.2}], "Ge's_neighbours_in_the_pure_crystal": [{"to": "4 Si", "distance_Å": 2.4, "stretching_constant_eV_per_Å2": 7.7}], "principal_stiffnesses_against_moving_that_atom_alone_eV_per_Å2": {"Sn": [12.8, 12.8, 12.8], "Ge in the pure crystal": [13.1, 13.1, 13.1]}}, "PBEsol": {"mean_conductivity_at_300_K_W_per_m_K": {"pure": 107, "1e17 per cm³": 107, "1e18 per cm³": 106, "1e19 per cm³": 96.3, "1e20 per cm³": 64.4, "1e21 per cm³": 30.6}, "defects_per_cm3_that_lower_it_by": {"a tenth": 9.6e+18, "half": 1.9e+20}, "with_1e20_defects_per_cm3": {"fall_at_300_K_percent": 40, "added_thermal_resistivity_at_300_K_m_K_per_kW": 6.2, "conductivity_at_300_K_with_part_of_the_scattering_W_per_m_K": {"the change of mass alone": 73.9, "the change of the bonds alone": 96.0}, "other_conductivities_W_per_m_K": {"at 200 K": {"pure": 168, "with_defects": 94.6}, "at 400 K": {"pure": 77.5, "with_defects": 49.8}, "at 600 K": {"pure": 48.1, "with_defects": 34.5}, "with boundaries that limit free paths to 20 nm, at 300 K": {"pure": 9.7, "with_defects": 8.22}, "with boundaries that limit free paths to 100 nm, at 300 K": {"pure": 26.1, "with_defects": 18.2}, "with boundaries that limit free paths to 1000 nm, at 300 K": {"pure": 61.0, "with_defects": 35.5}}, "below_which_half_of_the_heat_is_carried_by_relaxation_times_at_300_K": {"frequency_THz": {"pure": 1.9}, "free_path_nm": {"pure": 840}}, "mean_scattering_rates_of_phonons_at_300_K_per_ns": {"0.5 THz": {"by_the_defects": 0.0061, "by_their_mass_alone": 0.005, "by_their_bonds_alone": 0.00088, "in_the_pure_crystal": 0.9}, "1 THz": {"by_the_defects": 0.13, "by_their_mass_alone": 0.097, "by_their_bonds_alone": 0.014, "in_the_pure_crystal": 2.1}, "1.5 THz": {"by_the_defects": 1.3, "by_their_mass_alone": 0.75, "by_their_bonds_alone": 0.097, "in_the_pure_crystal": 2.7}, "2 THz": {"by_the_defects": 25, "by_their_mass_alone": 7.3, "by_their_bonds_alone": 1.0, "in_the_pure_crystal": 7.5}, "3 THz": {"by_the_defects": 36, "by_their_mass_alone": 21, "by_their_bonds_alone": 17, "in_the_pure_crystal": 34}, "4 THz": {"by_the_defects": 29, "by_their_mass_alone": 16, "by_their_bonds_alone": 11, "in_the_pure_crystal": 35}}}, "lowest_resonance": "none up to 4.4 THz, below which over 90% of the pure crystal's heat is carried", "the_guest's_neighbours": [{"to": "4 Si", "distance_Å": 2.53, "stretching_constant_eV_per_Å2": 7.6}], "Ge's_neighbours_in_the_pure_crystal": [{"to": "4 Si", "distance_Å": 2.41, "stretching_constant_eV_per_Å2": 7.2}], "principal_stiffnesses_against_moving_that_atom_alone_eV_per_Å2": {"Sn": [11.7, 11.7, 11.7], "Ge in the pure crystal": [12.0, 12.0, 12.0]}}}, "agreement": "At 300 K, 1e20 of these defects per cm³ lower the mean conductivity by 43% in r²SCAN, 43% in HSE06 and 40% in PBEsol. So the methods agree closely on the added resistivity, whose largest value is 1.08 times the smallest. Beside that of the Ge that it replaces, the guest's mean stiffness is 1% lower in r²SCAN, 2% lower in HSE06 and 2% lower in PBEsol. In every method the change of mass alone scatters more than that of the bonds. None of them has a resonance in the range that was searched.", "structure": {"host": {"cell_in_Å": {"r²SCAN": {"a": 5.553}, "HSE06": {"a": 5.546}, "PBEsol": {"a": 5.56}}, "sites_in_r²SCAN": [["Ge", "4a", 0.0, 0.0, 0.0], ["Si", "4c", 0.25, 0.25, 0.25]], "starting_structure": "a calculated one from the Materials Project"}, "the_guest's_place_in_r²SCAN_as_fractions_of_the_cell": [0.0, 0.0, 0.0], "nearby_atoms_in_r²SCAN_in_Å_from_the_guest_with_x_along_a_and_y_in_the_plane_of_a_and_b": [["Sn", 0.0, 0.0, 0.0], ["Si", 1.47, 1.47, 1.47], ["Si", -1.47, -1.47, 1.47], ["Si", -1.47, 1.47, -1.47], ["Si", 1.47, -1.47, -1.47], ["Ge", -2.8, -2.8, 0.0], ["Ge", 0.0, -2.8, 2.8], ["Ge", -2.8, 0.0, 2.8], ["Ge", 2.8, 2.8, 0.0], ["Ge", -2.8, 0.0, -2.8], ["Ge", 0.0, 2.8, -2.8], ["Ge", 2.8, 0.0, 2.8], ["Ge", 2.8, -2.8, 0.0], ["Ge", 0.0, -2.8, -2.8], ["Ge", 2.8, 0.0, -2.8], ["Ge", -2.8, 2.8, 0.0], ["Ge", 0.0, 2.8, 2.8]]}, "notes": {"on all the methods": ["These values are for this defect alone, spread at random, with no clusters or precipitates. The higher concentrations may be far more than the crystal can dissolve.", "Spin–orbit coupling is left out.", "In r²SCAN, the added resistivity at 1e20 per cm³ changes by 1% without the finest mesh of wavevectors, by relaxation times, and by 1.9% if the second neighbours' own force constants come from the strain alone.", "The real material's atoms are disordered, which scatters phonons strongly. This ordered model conducts much better, so a defect lowers its conductivity by a larger share.", "The pure crystal's own force constants and scattering rates were calculated once beforehand, in 105 core-hours, which the runs below leave out."]}, "run_times": ["r²SCAN relaxation in VASP, 2 runs (64 to 216 atoms): 226 to 575 s each on 32 vCPUs (AMD EPYC).", "r²SCAN relaxation in VASP (64 atoms): 54 s on 16 vCPUs (Intel Xeon).", "r²SCAN force constants in VASP (64 atoms): 483 s on 16 vCPUs (AMD EPYC).", "the change in the force constants, and the supercell's stability, 4 runs: 1 to 2 s each on 4 vCPUs (AMD EPYC, Intel Xeon).", "r²SCAN force constants in VASP, 2 runs (216 atoms): 1,676 to 1,829 s each on 32 vCPUs (AMD EPYC, Intel Xeon).", "the T-matrix, and the Boltzmann equation in phono3py, 3 runs: 319 to 497 s each on 16 vCPUs (AMD EPYC, Intel Xeon).", "the scattering's phase shifts, for any resonances, 3 runs: 57 to 117 s each on 16 vCPUs (AMD EPYC, Intel Xeon).", "HSE06 relaxation in VASP (64 atoms): 195 s on 16 vCPUs (Intel Xeon).", "HSE06 force constants in VASP (64 atoms): 1,650 s on 16 vCPUs (AMD EPYC).", "PBEsol relaxation in VASP (64 atoms): 87 s on 16 vCPUs (AMD EPYC).", "PBEsol force constants in VASP (64 atoms): 159 s on 16 vCPUs (AMD EPYC)."]}